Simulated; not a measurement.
{"formula": "NaGaGeO4", "space_group": "I-4", "property": "band gap", "method": {"name": "HSE06, without phonons or spin–orbit coupling, but for the values that name the coupling", "program": "dft", "known_error": "In our tests on crystals other than halides to which it gave 4 to 6 eV, HSE06 missed 14 measured band gaps by 0.4 eV on average, nearly always too narrow, and 28 edges of absorption by as much, either way."}, "notes": ["Coordinates of k are in the reciprocal axes of the conventional cell."], "values": {"band_gap_eV": 5.23, "gap_type": "indirect", "valence_top_at": "zone-boundary point k = (0.5, 0, 0.5)", "conduction_bottom_at": "Γ", "least_direct_gap_eV": 5.33, "least_direct_gap_at": "Γ", "band_gap_with_spin_orbit_eV": 5.23}, "structure": {"cell": {"a": 5.099, "c": 7.661}, "sites": [["Na", "2a", 0, 0, 0], ["Ga", "2c", 0, 0.5, 0.25], ["Ge", "2b", 0, 0, 0.5], ["O", "8g", 0.1607, 0.2425, 0.3776]], "relaxed_in": "r²SCAN", "starting_structure": "a calculated one, made by putting other elements into a structure from the Materials Project or the Crystallography Open Database and relaxing it with the learned potential PET-OMat"}, "ground_state": {"method": "r²SCAN", "program": "dft", "energy_above_hull_meV_per_atom": 21, "band_gap_eV": 4.06, "magnetic_order": "none"}, "notes_on_the_results": {"notes": ["Spin–orbit coupling doesn't change the gap in r²SCAN on this structure, and so is taken not to change HSE06's.", "The remaining notes are on the crystal's structure and ground state.", "The crystal lies 21 meV per atom above another structure of this formula, one built by analogy with a form of NaGaSiO₄, in space group P6_3."]}, "run_times": {"this_property": ["HSE06 single point (7 atoms, 4×4×4 k-mesh): 7 s on 16 vCPUs (Intel Xeon).", "r²SCAN+SOC single point with band energies (7 atoms, 5×5×5 k-mesh, with a search for the band edges over many further k-points): 8 s on 16 vCPUs (Intel Xeon).", "Together these used 4.0 vCPU-minutes.", "Of these, the runs added for a study of the band edges with spin–orbit coupling (methods run: r²SCAN+SOC) used 2.1 vCPU-minutes.", "A calculation may also rest on runs that weren't added for it."]}}